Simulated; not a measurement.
{"fragment": "N", "formula": "N", "covered_by": "tmm*, 3 in the cell, or 2.9 a nm²", "abbreviations": {"tmm": "trimethylenemethane, C4H6"}, "face": "Ru(0001)", "about": "Part of a network of reactions for the thermal atomic layer deposition of Ru on itself. The slab was cut from the crystal at rev-vdW-DF2's lattice (a = 2.711, c = 4.276 Å), and is 6.4 Å thick, with its lowest 50% of atoms held. In rev-vdW-DF2's tests of this slab with Cl, CO and an adatom, a finer k-mesh than the energies' moved an energy of adsorption by up to 0.01 eV (0.5%), a wider cell (where the site was the same) by 0.01 eV (0.6%), and more held layers by 0.07 eV (3.3%), where the percentages are of those energies' mean size.", "method": "Plane-wave PAW DFT in our DFT code. rev-vdW-DF2 made the structures and vibrations, from starts that learned potentials proposed, and r²SCAN+rVV10, optB88-vdW and RPBE are single points on those structures. optB88-vdW is close kin to rev-vdW-DF2, so their agreement shows little. RPBE has no dispersion, so it binds large fragments too weakly, to the slab and to each other. A star marks what is adsorbed. Energies are electronic, with no zero-point energy unless they say so. PET-MAD ran with D3 dispersion. The slab is Ru64, with its lowest 32 atoms held, in a cell of 1.02 nm² by 22.5 Å, with a dipole correction. Its k-mesh is 2×2 shifted for structures and 3×3 shifted for energies, which are extrapolated from a Gaussian smearing of 0.2 eV. Each energy had a search for lower electronic states. rev-vdW-DF2's also tested for a magnet, and the other methods have spin only where it found one. In a bond or a structure the slab's atoms are marked (s) and the layer's (l), and z is from the slab's highest atom under the layer alone. Atoms count as bonded within 1.22 times the sum of their covalent radii plus 0.1 Å, and hollows of different stacking aren't told apart. Wavenumbers are with the slab held still, so by the reduced mass the stretch of a bond to one of its atoms is too low, by up to about half where that atom is much the lighter. The layer is held still too, so the stretch of a heavy atom's bond to one of its light atoms can be several times too low. The layer's copies are spectators, and whatever the equation names is added to them. Every structure has that same count, which stay whole on the slab but are arranged anew, and its energy is taken against the layer alone, as its own search arranged it, which needn't be the lowest way. What is added can squeeze the spectators into the rest of a small cell, which can cost more than on a wide face at this coverage. Only a metal atom that is added, bare or in a complex, may bond to spectators, and not if one of its ligands is their like. Any other bond to one counts as another species, and so as another step. Whether such a layer would form, or last at a process's temperature, isn't tested here.", "the_layer_alone_in_rev-vdW-DF2": {"copies_by_their_bonds": {"C to 1 Ru (×3)": 2, "C to 1 Ru (×4)": 1}}, "known_errors": ["Against 9 binding energies of H, O and small molecules on Ru, Rh and Ir, derived from measurements, the mean absolute error was 0.33 eV (29% of the mean size) in rev-vdW-DF2, 0.49 (43%) in r²SCAN+rVV10, 0.33 (29%) in optB88-vdW and 0.29 (25%) in RPBE. In rev-vdW-DF2, all of them were too strong. RPBE's error is mostly that of NH₃ and two alkanes, which it binds too weakly or not at all. In rev-vdW-DF2, 7 differences between them of over 0.2 eV (0.61 on average) were 25% off, and 100% had the right sign. So rev-vdW-DF2 missed our pass mark (0.2 eV and 25%, with differences under 50% off and 85% right in sign). Trends between faces are barely tested. No measured case had a halogen, a precursor or a large ligand, or was on Mo or a compound.", "That check is of clean faces. Among spectators only two values were checked, water's binding among O on Ru and CO's barrier to burning among O on Rh (with 0.44 of a layer, against the measured 0.5), and the mean absolute error was 0.18 eV (20% of the mean size) in rev-vdW-DF2, 0.33 (37%) in r²SCAN+rVV10, 0.18 (21%) in optB88-vdW and 0.27 (30%) in RPBE. These are too few for a pass.", "A lower arrangement may exist. A fragment that is no step's reactant has seldom had such a start.", "Of 161 random states and tops on covered faces, a search twice as long from another seed found one lower by over 0.1 eV for 29 (18%), by 1.12 eV at most, and only a higher one for 25. It found one for 1 of the 2 that had none.", "In 14 random cases with no spin in the narrower cells, VASP's r²SCAN+rVV10 gave the saddles' heights over their two ends within 0.008 eV of this program's on average (1.0% of their mean size), and 0.04 eV at worst."], "search": "The learned potential PET-MAD relaxed 72 starts, and then 32 changes to the lowest. Some were set aside, as a spectator broke up (13 starts); it bonded to a spectator (4 starts). Another learned potential relaxed the lowest again. DFT relaxed 4 of the proposed structures.", "reaction": "NH3(g) → N* + 1.5 H2(g)", "its_energy_eV": {"covered": {"rev-vdW-DF2": -0.11, "r²SCAN+rVV10": -0.09, "optB88-vdW": -0.1, "RPBE": 0.49, "range": "0.60 eV, 304% of their mean size (0.02 eV without RPBE)", "signs": "differ, but only by RPBE's"}, "clean": {"rev-vdW-DF2": -0.37, "r²SCAN+rVV10": -0.38, "optB88-vdW": -0.38, "RPBE": 0.05}}, "rise_from_the_clean_face_eV": {"rev-vdW-DF2": 0.26, "r²SCAN+rVV10": 0.29, "optB88-vdW": 0.28, "RPBE": 0.43, "range": "0.17 eV, 54% of their mean size (0.03 eV without RPBE)", "signs": "agree"}, "in_rev-vdW-DF2": {"bonded": "N to 3 Ru", "bonded_on_the_clean_face": "N to 3 Ru", "bonds_to_the_slab_Å": {"N1–Ru(s)": [1.89, 1.91, 1.97]}, "bader_charge_e": -0.88, "work_function_eV": {"the_layer_alone": 4.04, "with_it": 4.14}, "wavenumbers_cm-1": "479 499 569", "to_the_nearest_spectators_Å": ["N1–H(l) 2.51", "N1–H(l) 2.58", "N1–C(l) 2.93"], "structure_Å": "N1 0.00 0.00 1.00; Ru(s) -1.40 -0.73 -0.04; Ru(s) 1.41 -0.76 -0.03; Ru(s) 0.05 1.72 0.04; H(l) 0.03 -2.02 2.49; H(l) 2.06 0.56 2.44; C(l) 0.15 2.76 1.96"}, "run_times": ["a search for a fragment's layers with the learned potential PET-MAD (124 atoms): 1,843 s on 16 vCPUs (AMD EPYC).", "anneals by molecular dynamics, and relaxations with a learned potential, and not DFT (94 atoms): 102 s on one shared H100.", "relaxations with a learned potential, and not DFT, 2 runs (94 to 95 atoms): 1 to 2 s each on one shared H100.", "rev-vdW-DF2 relaxation of a slab in our DFT code, 8 runs (94 to 95 atoms): 94 to 255 s each on 16 vCPUs (AMD EPYC, Intel Xeon).", "rev-vdW-DF2 single point on a slab in our DFT code, with a search for lower electronic states, 4 runs (94 to 95 atoms): 39 to 370 s each on 16 vCPUs (AMD EPYC, Intel Xeon).", "a search for a fragment's poses with the learned potential PET-MAD (65 atoms): 30 s on 16 vCPUs (AMD EPYC).", "a search for a fragment's poses among spectators with the learned potential PET-MAD (95 atoms): 309 s on 16 vCPUs (AMD EPYC).", "r²SCAN+rVV10 single point on a slab in our DFT code, with a search for lower electronic states, 2 runs (94 to 95 atoms): 165 to 462 s each on 16 vCPUs (AMD EPYC, Intel Xeon).", "optB88-vdW single point on a slab in our DFT code, with a search for lower electronic states, 2 runs (94 to 95 atoms): 66 to 133 s each on 16 vCPUs (Intel Xeon).", "RPBE single point on a slab in our DFT code, with a search for lower electronic states, 2 runs (94 to 95 atoms): 44 to 52 s each on 16 vCPUs (AMD EPYC, Intel Xeon).", "rev-vdW-DF2 force constants of an adsorbate by finite differences in our DFT code (95 atoms): 87 s on 16 vCPUs (AMD EPYC)."]}